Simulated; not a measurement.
{"formula": "K2CrO4", "space_group": "Pnma", "property": "relaxed structure and ground state", "method": {"name": "r²SCAN", "program": "dft", "in_general": "The crystal is relaxed with density functional theory in a plane-wave PAW code, using r²SCAN, a meta-GGA functional, with spin. DFT starts from a learned potential's guess (PET-MAD or PET-OMat) where that lies near the starting structure, and from the starting structure too where the guess goes far. A few collinear magnetic orders are tried wherever a moment survives, and the relaxation keeps the starting symmetry unless such an order lowers it. All this is at 0 K, for perfectly ordered crystals, without zero-point energy, spin–orbit coupling, a Hubbard U or long-range dispersion forces."}, "structure": {"cell": {"a": 7.632, "b": 5.857, "c": 10.349}, "sites": [["K", "4c", 0.0125, 0.25, 0.1978], ["K", "4c", 0.3363, 0.25, 0.9157], ["Cr", "4c", 0.2713, 0.25, 0.5782], ["O", "4c", 0.1996, 0.25, 0.4282], ["O", "4c", 0.4856, 0.25, 0.581], ["O", "8d", 0.1962, 0.0214, 0.6513]], "relaxed_in": "r²SCAN", "starting_structure": "a measured one from the Crystallography Open Database", "before_relaxation": {"space_group": "Pnma", "cell": {"a": 7.663, "b": 5.922, "c": 10.388}, "sites": [["K", "4c", 0.0111, 0.25, 0.1998], ["K", "4c", 0.3346, 0.25, 0.9145], ["Cr", "4c", 0.271, 0.25, 0.5794], ["O", "4c", 0.1976, 0.25, 0.43], ["O", "4c", 0.4845, 0.25, 0.58], ["O", "8d", 0.1978, 0.0233, 0.6529]]}}, "values": {"volume_Å3_per_atom": 16.52, "density_g_per_cm3": 2.79, "formation_energy_eV_per_atom": -2.149, "cohesive_energy_eV_per_atom": 4.51, "band_gap_eV": 3.34, "least_direct_gap_eV": 3.34, "magnetic_order": "none"}, "measured": ["Measured at an unlisted temperature: a = 7.663 Å, b = 5.922 Å and c = 10.388 Å (McGinnety, Acta Crystallographica B, 1972; COD 9007570). The relaxed volume is 1.9% smaller. In the measured cell, the relaxed fractional coordinates put every atom within 0.03 Å of its measured place."], "notes_on_the_results": {"notes": ["Relaxed K₂CrO₄: space group Pnma, 28 atoms in the primitive cell, 16.52 Å³ per atom, 2.79 g/cm³", "Neighbours: K1 has 9 O at 2.72 to 3.17 Å. K2 has 10 O at 2.68 to 3.23 Å [1 more O at 3.65 Å]. Cr has 4 O (3 at 1.64 and 1 at 1.65 Å) [CrO₄ tetrahedron]. O1 has 1 Cr at 1.65 Å and 5 K at 2.72 to 3.21 Å. O2 has 1 Cr at 1.64 Å and 4 K (1 at 2.68, 1 at 2.89 and 2 at 3.17 Å). O3 has 1 Cr at 1.64 Å and 5 K at 2.74 to 3.23 Å. The shortest K–Cr distance is 3.32 Å and K–K 3.83 Å.", "Formation energy: −2.149 eV per atom, from bcc K (space group Im-3m), antiferromagnetic bcc Cr (space group Im-3m) and O₂ molecules.", "Cohesive energy: 4.51 eV per atom, from free atoms. The elements' own are K 0.85, Cr 3.49, O 2.84.", "Magnetism: no moments survive from a start with parallel spins.", "Band gap (r²SCAN): 3.34 eV, direct, at Γ."]}, "run_times": {"this_calculation": ["The learned potential PET-OMat, first guess at the structure, which DFT may not use (28 atoms): 11 s on 4 vCPUs (AMD EPYC).", "r²SCAN single point, 2 runs (28 atoms): 15 s (90 k-points) and 53 s (24 k-points, spin-polarised) on 4 vCPUs.", "r²SCAN relaxation (28 atoms, 24 k-points, 7 steps): 54 s on 16 vCPUs (AMD EPYC).", "r²SCAN single point with band energies (28 atoms, 24 k-points, bands at 57 k-points): 12 s on 16 vCPUs (AMD EPYC).", "r²SCAN single point with band energies (28 atoms, 24 k-points, bands at 15 k-points): 20 s on 4 vCPUs (Intel Xeon 6975P-C).", "Together these used 24 vCPU-minutes."]}}